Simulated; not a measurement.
{"material": "amorphous SiO₂/largely crystalline HfO₂ with an oxide layer of 50% Li and 50% Nb", "family": "dipole layers between amorphous silica and largely crystalline hafnia", "design": {"dopant": "Li", "codopant": "Nb", "share": 50}, "added_cations_1e14_per_cm2": {"Li": 3.63, "Nb": 3.63}, "method": "Learned potentials made this structure. NEP89 quenched the two films, and PET-MAD relaxed them, and then, with every mass set to 25 u, melted the middle of the stack at 5000 K, held it at 3200 K for 4.5 ps, cooled it to 1400 K in 9 ps and then to 100 K, and relaxed it. r²SCAN at 500 eV (PAW, Γ point, dipole correction) then relaxed it for up to 12 steps, towards 0.12 eV/Å. Atoms tagged 0 stayed where the potentials put them, and those tagged 2 moved as one body. The undoped stacks' and crystalline oxides' values were calculated beforehand in the DFT code, with the same PAW files. A threshold shift is the vacuum step of a blank, which is the same stack with a layer of HfO₂, less this stack's.", "check_against_measurements": "This method missed its check: for six elements, differences between mean shifts were 0.32 V off, where 0.25 was allowed and predicting no change gives 0.44. That supports a large change's direction, and not its size. The other quantities are unchecked. No measured shift was compared for Li. No measured shift was compared for Nb.", "limits": "There is no silicon channel, gate metal or fixed charge, and the layer was put at the interface by hand. The potentials have no explicit long-range electrostatics. PET-MAD's energies favour large dipoles more than r²SCAN's do, so it probably exaggerates differences between layers. The slab's free faces can set its gap. The melt's height is fixed by an assumed volume for each oxide, which the added thickness mostly repeats.", "note": "This is one small glass. Its step scatters from glass to glass by 0.6 to 1.2 V, depending on the layer, so only the mean of many is a prediction. A state's shares are as the DFT code divides it among the atoms, and another division would give other shares.", "zero_of_the_shifts": "The blank only adds HfO₂ to HfO₂, which should shift nothing, yet its vacuum step lies 0.26 ± 0.05 V from that of the stack with no layer, for an unknown cause. So the zero of these shifts is unsure by about that much, and those from the blank were mostly more negative than the measured ones.", "threshold_shift_of_all_cells_V": {"mean": -0.575, "standard_error": 0.079, "cells": 125, "mean_from_the_stack_with_no_layer": -0.315}, "r2SCAN": {"vacuum_step_hafnia_less_silica_eV": 0.814, "slab_gap_eV": 3.032, "highest_filled_state_shares": {"O": 0.95, "Si": 0.0, "Hf": 0.05, "Li": 0.0, "Nb": 0.0}, "lowest_empty_state_shares": {"O": 0.32, "Si": 0.01, "Hf": 0.04, "Li": 0.0, "Nb": 0.63}, "threshold_shift_V": -2.44, "largest_force_left_eV_per_angstrom": 0.099, "dopants": {"Li": {"effective_coordination_number": 3.31, "oxygen_bond_angstrom": 2.005, "share_of_its_oxygens_on_Si": 0.86, "share_of_its_oxygens_on_Hf": 0.14}, "Nb": {"effective_coordination_number": 4.87, "oxygen_bond_angstrom": 1.929, "share_of_its_oxygens_on_Si": 0.22, "share_of_its_oxygens_on_Hf": 0.72}}, "Si_O_Si_bridges": 43, "oxygens_on_one_Si": 11, "O_O_bonds": 0}, "structure_from_the_learned_potentials": {"cell_angstrom": [10.5, 10.5, 29.0], "elements": "O O O Si O Si Si Si O O O O O O Si O Si Si O O O O O O Si O Si O O Si Si Si O Si O O O Si Si O O O O O O O O Si O O O Si O Si O O O O O O Si O Si O Si O Si O Si O Si O O O O O O O Hf O O O O O O Hf Hf Hf O Hf O Hf O O Hf O O O O O O O O O O Hf O O Hf O O O O Hf O Hf Hf O O O O Hf O Hf O O Hf O O O Hf Hf O O Hf Hf Hf Hf O Hf Hf O O Hf Li Nb Li O O O O O O O Nb Li Li O O Nb O O O Nb", "tags": "10100011111111100111100011000101010111110011101110101110000000100111000011211211212212221111122212121121122211221111222221211221111121222221222111111111111111111111", "positions_angstrom": [[5.368, 6.111, 11.028], [4.009, 0.845, 5.934], [1.149, 2.265, 12.092], [4.506, 9.771, 6.049], [3.148, 3.468, 6.401], [2.521, 4.906, 6.998], [4.54, 6.067, 9.559], [9.84, 3.238, 9.612], [4.833, 10.445, 12.14], [10.49, 4.538, 10.56], [9.77, 4.641, 13.129], [6.245, 5.516, 13.292], [3.246, 6.905, 10.17], [7.192, 7.815, 11.994], [3.201, 10.348, 12.091], [4.399, 2.02, 8.294], [7.486, 9.611, 6.24], [4.637, 2.954, 9.659], [7.747, 5.945, 15.326], [3.179, 3.082, 10.389], [7.42, 0.007, 11.493], [7.993, 0.663, 6.099], [10.472, 0.589, 6.484], [8.596, 8.468, 5.826], [5.911, 0.459, 11.071], [7.955, 5.409, 11.289], [9.773, 7.464, 6.382], [3.448, 8.718, 5.338], [9.188, 4.302, 8.511], [1.891, 2.117, 10.669], [3.411, 1.947, 6.997], [9.271, 4.459, 11.622], [0.634, 7.739, 5.492], [1.837, 2.105, 13.581], [2.069, 1.305, 7.655], [2.637, 0.604, 10.675], [9.128, 9.247, 13.089], [8.209, 9.057, 11.783], [2.168, 7.418, 11.267], [8.708, 3.02, 10.836], [2.666, 6.396, 6.29], [0.243, 10.16, 8.879], [9.033, 8.924, 10.333], [5.372, 4.379, 9.41], [1.712, 6.357, 12.386], [9.349, 5.873, 6.309], [5.569, 10.059, 9.762], [9.34, 9.47, 14.73], [0.908, 7.908, 10.317], [8.902, 1.745, 8.377], [5.652, 1.999, 10.581], [9.834, 4.478, 7.023], [8.457, 8.396, 15.572], [7.436, 7.286, 16.169], [0.686, 2.291, 9.592], [1.863, 9.152, 7.178], [10.144, 7.732, 7.959], [6.03, 9.548, 5.468], [9.42, 3.087, 6.218], [0.948, 4.583, 7.172], [9.185, 1.55, 6.777], [3.348, 5.159, 8.355], [6.67, 6.246, 11.917], [7.209, 9.273, 7.803], [2.166, 7.961, 6.064], [5.063, 4.528, 15.952], [10.348, 8.594, 9.358], [5.946, 7.845, 16.301], [1.078, 0.036, 7.539], [4.611, 9.432, 7.647], [5.838, 8.989, 8.601], [5.655, 7.423, 8.99], [0.421, 0.53, 19.949], [10.274, 2.937, 18.051], [1.658, 4.325, 23.61], [2.889, 4.751, 19.092], [5.787, 4.293, 20.006], [4.097, 0.816, 23.66], [7.289, 9.678, 19.64], [8.125, 6.714, 17.606], [1.693, 2.578, 21.653], [5.837, 0.878, 19.97], [1.657, 0.825, 23.606], [6.91, 7.819, 23.611], [7.982, 1.626, 17.674], [5.534, 4.319, 22.137], [0.286, 4.321, 22.134], [8.203, 6.068, 23.234], [0.743, 0.712, 17.355], [4.691, 7.977, 18.122], [2.71, 8.827, 11.971], [9.735, 7.834, 18.525], [5.468, 6.012, 18.176], [4.1, 4.318, 23.661], [5.534, 0.817, 22.138], [9.347, 0.821, 23.662], [3.184, 2.601, 17.229], [1.695, 9.569, 21.652], [3.203, 0.724, 19.584], [9.35, 4.32, 23.66], [8.289, 7.791, 19.906], [5.817, 7.84, 19.939], [9.666, 2.572, 21.844], [2.349, 3.627, 13.901], [6.672, 2.672, 14.288], [8.201, 9.568, 23.236], [9.671, 9.573, 21.847], [4.418, 2.568, 21.847], [7.071, 2.592, 19.531], [7.844, 3.622, 16.194], [6.944, 6.07, 21.651], [9.669, 6.07, 21.841], [1.017, 8.618, 17.804], [1.304, 2.529, 16.614], [0.544, 7.848, 20.057], [9.354, 4.6, 17.28], [8.2, 2.57, 23.237], [4.419, 9.567, 21.844], [6.946, 9.564, 21.653], [6.909, 4.322, 23.607], [1.659, 7.818, 23.604], [4.558, 0.793, 18.199], [1.695, 6.066, 21.648], [1.063, 5.175, 13.93], [3.431, 9.62, 17.592], [4.42, 6.067, 21.844], [0.283, 0.823, 22.137], [5.771, 0.718, 16.065], [0.957, 1.702, 14.84], [3.191, 7.983, 19.664], [2.034, 9.674, 19.419], [4.441, 4.232, 17.998], [9.351, 7.818, 23.657], [5.906, 9.679, 18.196], [0.286, 7.819, 22.132], [5.538, 7.817, 22.137], [2.95, 6.067, 23.233], [2.949, 2.569, 23.235], [4.099, 7.817, 23.661], [6.973, 6.072, 19.537], [2.951, 9.566, 23.235], [6.943, 2.568, 21.654], [6.906, 0.818, 23.607], [1.984, 6.469, 19.068], [7.289, 4.247, 9.751], [7.325, 1.599, 15.83], [8.898, 0.484, 9.7], [2.97, 6.94, 17.297], [8.379, 0.999, 20.005], [3.283, 8.812, 15.026], [0.116, 5.962, 18.206], [8.176, 4.373, 19.026], [0.35, 4.256, 15.883], [2.814, 0.815, 13.316], [9.789, 0.983, 18.51], [5.021, 9.42, 15.481], [3.74, 0.119, 9.061], [5.621, 2.611, 18.092], [1.261, 6.706, 15.148], [1.906, 8.258, 15.971], [0.373, 9.291, 15.142], [8.932, 9.707, 18.226], [8.619, 0.426, 15.071], [6.521, 4.474, 14.892]]}, "structure_after_r2SCAN": {"cell_angstrom": [10.5, 10.5, 29.0], "elements": "O O O Si O Si Si Si O O O O O O Si O Si Si O O O O O O Si O Si O O Si Si Si O Si O O O Si Si O O O O O O O O Si O O O Si O Si O O O O O O Si O Si O Si O Si O Si O Si O O O O O O O Hf O O O O O O Hf Hf Hf O Hf O Hf O O Hf O O O O O O O O O O Hf O O Hf O O O O Hf O Hf Hf O O O O Hf O Hf O O Hf O O O Hf Hf O O Hf Hf Hf Hf O Hf Hf O O Hf Li Nb Li O O O O O O O Nb Li Li O O Nb O O O Nb", "tags": "10100011111111100111100011000101010111110011101110101110000000100111000011211211212212221111122212121121122211221111222221211221111121222221222111111111111111111111", "positions_angstrom": [[5.307, 6.075, 11.016], [4.009, 0.845, 5.934], [1.204, 2.48, 12.034], [4.506, 9.771, 6.049], [3.148, 3.468, 6.401], [2.521, 4.906, 6.998], [4.547, 6.104, 9.517], [9.989, 3.49, 9.706], [4.873, 10.605, 12.116], [10.541, 4.852, 10.52], [9.804, 4.969, 13.081], [6.384, 5.803, 13.26], [3.274, 7.031, 10.036], [7.072, 7.984, 11.806], [3.237, 10.479, 12.079], [4.399, 2.02, 8.294], [7.486, 9.611, 6.24], [4.71, 3.019, 9.6], [7.929, 6.02, 15.336], [3.289, 3.199, 10.379], [7.473, 0.116, 11.404], [7.993, 0.663, 6.099], [10.472, 0.589, 6.484], [8.596, 8.468, 5.826], [5.952, 0.538, 11.013], [7.968, 5.609, 11.156], [9.773, 7.464, 6.382], [3.448, 8.718, 5.338], [9.188, 4.302, 8.511], [1.982, 2.268, 10.647], [3.411, 1.947, 6.997], [9.311, 4.746, 11.596], [0.634, 7.739, 5.492], [1.884, 2.309, 13.53], [2.069, 1.305, 7.655], [2.666, 0.74, 10.647], [9.152, 9.254, 12.939], [8.193, 9.133, 11.67], [2.244, 7.527, 11.187], [8.855, 3.236, 10.9], [2.666, 6.396, 6.29], [0.243, 10.16, 8.879], [9.009, 8.939, 10.243], [5.443, 4.43, 9.29], [1.864, 6.451, 12.295], [9.349, 5.873, 6.309], [5.565, 10.063, 9.762], [9.43, 9.62, 14.544], [0.921, 7.964, 10.303], [8.902, 1.745, 8.377], [5.744, 2.067, 10.487], [9.834, 4.478, 7.023], [8.701, 8.48, 15.45], [7.512, 7.487, 15.963], [0.784, 2.514, 9.558], [1.863, 9.152, 7.178], [10.144, 7.732, 7.959], [6.03, 9.548, 5.468], [9.42, 3.087, 6.218], [0.948, 4.583, 7.172], [9.185, 1.55, 6.777], [3.348, 5.159, 8.355], [6.652, 6.393, 11.805], [7.209, 9.273, 7.803], [2.166, 7.961, 6.064], [5.122, 4.748, 15.785], [10.349, 8.605, 9.343], [6.052, 8.094, 15.927], [1.078, 0.036, 7.539], [4.611, 9.432, 7.647], [5.838, 8.989, 8.601], [5.655, 7.423, 8.99], [0.374, 0.847, 19.725], [10.146, 3.171, 17.75], [1.608, 4.656, 23.328], [2.812, 5.082, 18.768], [5.723, 4.605, 19.7], [4.047, 1.147, 23.378], [7.25, 9.976, 19.365], [8.054, 7.026, 17.471], [1.643, 2.909, 21.371], [5.828, 1.169, 19.67], [1.607, 1.156, 23.324], [6.86, 8.15, 23.329], [7.88, 1.772, 17.403], [5.485, 4.65, 21.855], [0.236, 4.652, 21.852], [8.153, 6.399, 22.952], [0.851, 0.964, 17.298], [4.657, 8.283, 17.864], [2.782, 8.963, 11.835], [9.704, 8.138, 18.254], [5.443, 6.346, 17.917], [4.05, 4.649, 23.379], [5.484, 1.148, 21.856], [9.298, 1.152, 23.38], [3.195, 2.858, 17.025], [1.645, 9.9, 21.37], [3.204, 0.985, 19.271], [9.3, 4.651, 23.378], [8.276, 8.123, 19.672], [5.794, 8.169, 19.656], [9.616, 2.904, 21.562], [2.433, 3.808, 13.852], [6.632, 2.867, 14.034], [8.151, 9.898, 22.954], [9.621, 9.904, 21.565], [4.368, 2.898, 21.565], [7.022, 2.884, 19.267], [7.918, 3.69, 15.905], [6.895, 6.401, 21.369], [9.619, 6.401, 21.559], [1.019, 8.832, 17.518], [1.304, 2.788, 16.492], [0.511, 8.177, 19.767], [9.278, 4.933, 16.989], [8.15, 2.901, 22.955], [4.37, 9.898, 21.562], [6.896, 9.895, 21.371], [6.859, 4.653, 23.325], [1.609, 8.149, 23.322], [4.535, 1.092, 17.872], [1.646, 6.397, 21.366], [1.14, 5.393, 13.894], [3.403, 9.908, 17.175], [4.37, 6.398, 21.562], [0.234, 1.154, 21.855], [5.726, 0.952, 15.77], [0.922, 1.938, 14.735], [3.156, 8.339, 19.33], [1.941, 10.04, 19.093], [4.445, 4.543, 17.824], [9.301, 8.149, 23.375], [5.884, 9.952, 17.889], [0.236, 8.15, 21.85], [5.488, 8.148, 21.855], [2.9, 6.398, 22.951], [2.9, 2.9, 22.954], [4.05, 8.148, 23.379], [6.951, 6.409, 19.281], [2.901, 9.897, 22.953], [6.893, 2.899, 21.372], [6.856, 1.149, 23.325], [1.929, 6.821, 18.771], [7.362, 4.278, 9.675], [7.326, 1.738, 15.56], [9.009, 0.565, 9.705], [3.0, 7.238, 16.991], [8.38, 1.328, 19.753], [3.374, 9.036, 14.642], [0.06, 6.242, 17.942], [8.108, 4.662, 18.703], [0.398, 4.537, 15.717], [2.825, 0.992, 13.257], [9.728, 1.277, 18.282], [5.079, 9.641, 15.182], [3.742, 0.145, 9.088], [5.604, 2.891, 17.822], [1.301, 7.014, 14.948], [2.035, 8.58, 15.712], [0.487, 9.602, 14.861], [8.927, 10.001, 17.966], [8.605, 0.522, 14.815], [6.579, 4.619, 14.749]]}, "run_times": ["melt and quench of 2 cells with the learned potential PET-MAD, 64 runs (164 atoms): 2,127 to 5,883 s each on 4 vCPUs (AMD EPYC, Intel Xeon).", "r²SCAN relaxation, 125 runs (164 atoms): 100 to 627 s each on 16 vCPUs (AMD EPYC, Intel Xeon).", "HSE06 single point, 4 runs (164 atoms): 667 to 823 s each on 16 vCPUs (AMD EPYC, Intel Xeon)."]}